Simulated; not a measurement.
{"formula": "RbS2AtO8", "space_group": "C2/m", "property": "refractive index and optical absorption", "method": {"name": "r²SCAN by independent particles, moved to HSE06's gap, without excitons, local fields, phonons or spin–orbit coupling", "program": "dft", "known_error": "In our tests on 54 crystals with direct gaps over 1.2 eV, it missed the refractive index measured below the gap by 3% on average, while Abbe numbers were about a quarter too high, and absorption near the edge was often only half the measured."}, "notes": ["Local fields, which are strong in a molecule or a molecular ion, would lower the index most along its bonds, and can halve the birefringence. If p, d or f levels of At form a band edge, spin–orbit coupling mixes them, which can brighten a weak or forbidden transition, though not one that parity forbids, and can shrink the spread between polarisations.", "The onsets share the error of HSE06's gap. In our tests on 150 semiconductors to which it gave 1 to 4 eV, HSE06 missed the measured gap by 0.3 eV on average, and was up to about 1 eV too narrow in ionic ones.", "Coordinates of k are in the reciprocal axes of the conventional cell.", "The remaining notes are on the crystal's structure and ground state.", "Nearly all the compounds of At from which the hull is built are copies of like elements' compounds, so a missing competing phase is likelier than usual.", "Spin–orbit coupling, left out unless a result names it, is strong in At. In our r²SCAN tests it raised four astatides' formation energies by 0.2 eV per At atom, lowered KAtF₄'s by as much, and narrowed the astatides' gaps by up to 0.9 eV.", "The gap in r²SCAN is typically 20 to 30% too narrow, by our tests."], "caution": "Some of these results are doubtful; see the notes after them.", "structure": {"cell": {"a": 10.663, "b": 5.294, "c": 8.828, "beta": 120.48}, "sites": [["Rb", "2a", 0, 0, 0], ["S", "4i", 0.4078, 0, 0.2316], ["At", "2c", 0, 0, 0.5], ["O", "4i", 0.2974, 0, 0.2801], ["O", "4i", 0.3612, 0, 0.0471], ["O", "8j", 0.0102, 0.2728, 0.3162]], "relaxed_in": "r²SCAN", "starting_structure": "a guess, made by putting other elements into another crystal's structure, with its cell estimated from like compounds, by learned potentials and a fit to DFT's volumes"}, "values": {"refractive_index_at_long_wavelengths": 1.71, "electronic_permittivity": 2.92, "refractive_index_at_589_nm": 1.75, "refractive_index_at_589_nm_by_polarisation": {"nearly perpendicular to the bc plane": 1.55, "along b": 1.82, "at 5° from c": 1.86}, "birefringence_at_long_wavelengths": 0.275, "birefringence_at_589_nm": 0.312, "abbe_number": 25, "onset_of_direct_absorption_at_1_per_μm_eV": 4.47, "onset_above_band_gap_eV": 0.48, "onset_of_direct_absorption_at_10_per_μm_eV": 4.61, "direct_absorption_at_589_nm_per_μm": 0, "efficiency_of_an_ideal_solar_cell_0.5_μm_thick_by_direct_absorption_percent": 0.0}, "ground_state": {"method": "r²SCAN", "program": "dft", "energy_above_hull_meV_per_atom": 0, "magnetic_order": "none"}, "notes_on_the_results": {"notes": ["Every transition is moved up by 0.94 eV, which makes the least direct gap 4.00 eV, as in HSE06. That is also its band gap, to within 0.02 eV.", "The transition across r²SCAN's least direct gap, at a point near k = (0, 0.5, 0), is weak: its Kane energy 2|p|²/m is 0.02 eV, as a mean over polarisations. The first transition at that point whose mean Kane energy is 1 eV or more lies 0.72 eV higher.", "Direct absorption that is under 1 per μm, but can still matter in a thick piece, begins at the least direct gap of 4.00 eV.", "Some polarisation reaches 1 per μm at 4.02 eV, but from 4.06 to 4.42 eV none does, and only at 5.25 eV do they all. The first polarisation lies nearly perpendicular to the ab plane and the last nearly perpendicular to the bc plane, 62° apart. In between, the strongest absorption falls back to 0.53 per μm, at 4.23 eV.", "Up to 11 eV, the mean ε₂, smoothed by 0.1 eV, has peaks of 3.1 at 4.8 eV, 2.9 at 6.8 eV and 1.8 at 7.9 eV.", "Spin–orbit coupling, which is left out, widens the least direct gap by 0.23 eV, and may move the onsets by as much.", "A weaker band lies below the main absorption, and the onset at 1 per μm may be either's."]}, "run_times": {"this_property": ["HSE06 single point with band energies (12 atoms, 30 k-points, bands at 6 k-points): 17 s on 16 vCPUs (Intel Xeon).", "r²SCAN single point with independent-particle optics, 2 runs (12 atoms, 100 k-points): 24 s (1 k-point for the optics, 22 empty bands) and 12 min (43 empty bands, k·p interpolation between the k-points) on 4 vCPUs (Intel Xeon).", "Together these used 54 vCPU-minutes."]}}